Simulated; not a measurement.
{"series": "Permittivity and gap: rutile TiO₂, as a (110) film strained towards the lattice of WO₂", "what_changes": "the share of the misfit", "about": "These values are gathered from the members' own records, and the series may have further members that aren't given here. A pair of members is compared in the methods that have both. The methods disagree on it if two put it in opposite orders, each by more than any stated margin, and it's otherwise too close to tell if one is within that margin. Signs are counted likewise. A percentage is null where the mean size is within the margin. Agreement between methods doesn't show that they're right.", "quantities": [{"quantity": "1000 over the static permittivity normal to the film", "methods_and_checks": ["DFT in VASP at 0 K, in small ordered cells, from structures that the learned potential PET-MAD proposed. Each functional has its own relaxations. A ferroelectric cell's permittivity is that of one frozen domain. So a dopant or strain that makes it more polar can lower it here, and yet raise it at room temperature, by bringing the Curie point nearer. No such permittivity has a check against measurements. Of the checks against measurements that bear on such cells, r²SCAN+rVV10 passed 1 and missed 3, as the members' records say. Undoped rutile TiO₂ is much too soft here. Its permittivity in r²SCAN+rVV10 is about 270 along a and 440 along c, against a measured 90 and 167 at room temperature, and 115 and 251 at 4 K (Samara and Peercy). So it probably turns polar too readily with strain or dopants. In PBEsol even the stress-free crystal distorts, by its vibration at (½, ½, ¼), which the real one doesn't."], "members": [{"member": "0%", "note": "Its own record lists a doubt.", "r²SCAN+rVV10": 3.7, "PBEsol": 3.4, "LDA": 5.1}, {"member": "25%", "r²SCAN+rVV10": 7.3, "PBEsol": 5.9, "LDA": 8.6}, {"member": "50%", "r²SCAN+rVV10": 10.7, "PBEsol": 9.0, "LDA": 12.2}, {"member": "100%", "r²SCAN+rVV10": 15.6, "PBEsol": 13.2, "LDA": 17.2}], "agreement": {"margin": 0.4, "all methods": {"on_each_member's_sign": {"agree": 4, "disagree": 0}, "on_each_pair's_order": {"agree": 6, "disagree": 0}}, "PBEsol against r²SCAN+rVV10": {"on_each_member's_sign": {"agree": 4, "disagree": 0}, "on_each_pair's_order": {"agree": 6, "disagree": 0}, "mean_difference": -1.45, "mean_absolute_difference_as_percent_of_the_mean_size": 15.5, "mean_absolute_difference_in_changes_between_members_as_percent_of_their_mean_size": 16.9}, "LDA against r²SCAN+rVV10": {"on_each_member's_sign": {"agree": 4, "disagree": 0}, "on_each_pair's_order": {"agree": 6, "disagree": 0}, "mean_difference": 1.45, "mean_absolute_difference_as_percent_of_the_mean_size": 15.5, "mean_absolute_difference_in_changes_between_members_as_percent_of_their_mean_size": 2.6}}}, {"quantity": "1000 over the mean static permittivity", "methods_and_checks": ["DFT in VASP at 0 K, in small ordered cells, from structures that the learned potential PET-MAD proposed. Each functional has its own relaxations. A ferroelectric cell's permittivity is that of one frozen domain. So a dopant or strain that makes it more polar can lower it here, and yet raise it at room temperature, by bringing the Curie point nearer. No such permittivity has a check against measurements. Of the checks against measurements that bear on such cells, r²SCAN+rVV10 passed 1 and missed 3, as the members' records say. Undoped rutile TiO₂ is much too soft here. Its permittivity in r²SCAN+rVV10 is about 270 along a and 440 along c, against a measured 90 and 167 at room temperature, and 115 and 251 at 4 K (Samara and Peercy). So it probably turns polar too readily with strain or dopants. In PBEsol even the stress-free crystal distorts, by its vibration at (½, ½, ¼), which the real one doesn't."], "members": [{"member": "0%", "note": "Its own record lists a doubt.", "r²SCAN+rVV10": 3.1, "PBEsol": 2.0, "LDA": 4.1}, {"member": "25%", "r²SCAN+rVV10": 5.8, "PBEsol": 4.8, "LDA": 5.7}, {"member": "50%", "r²SCAN+rVV10": 9.5, "PBEsol": 8.3, "LDA": 9.5}, {"member": "100%", "r²SCAN+rVV10": 17.1, "PBEsol": 15.2, "LDA": 17.4}], "agreement": {"margin": 0.4, "all methods": {"on_each_member's_sign": {"agree": 4, "disagree": 0}, "on_each_pair's_order": {"agree": 6, "disagree": 0}}, "PBEsol against r²SCAN+rVV10": {"on_each_member's_sign": {"agree": 4, "disagree": 0}, "on_each_pair's_order": {"agree": 6, "disagree": 0}, "mean_difference": -1.3, "mean_absolute_difference_as_percent_of_the_mean_size": 14.6, "mean_absolute_difference_in_changes_between_members_as_percent_of_their_mean_size": 6.1}, "LDA against r²SCAN+rVV10": {"on_each_member's_sign": {"agree": 4, "disagree": 0}, "on_each_pair's_order": {"agree": 6, "disagree": 0}, "mean_difference": 0.3, "mean_absolute_difference_as_percent_of_the_mean_size": 3.9, "mean_absolute_difference_in_changes_between_members_as_percent_of_their_mean_size": 7.9}}}, {"quantity": "the permittivity between fields of ±1 MV/cm normal to the film", "methods_and_checks": ["DFT in VASP at 0 K, in small ordered cells, from structures that the learned potential PET-MAD proposed. Each functional has its own relaxations. Of the checks against measurements that bear on such cells, r²SCAN+rVV10 passed none and missed 1, as the members' records say."], "members": [{"member": "0%", "note": "Its own record lists a doubt.", "r²SCAN+rVV10": 193.0, "PBEsol": 225.0, "LDA": 163.0}, {"member": "25%", "r²SCAN+rVV10": 125.0, "PBEsol": 146.0, "LDA": 109.0}, {"member": "50%", "r²SCAN+rVV10": 90.2, "PBEsol": 105.0, "LDA": 80.3}, {"member": "100%", "r²SCAN+rVV10": 63.0, "PBEsol": 74.2, "LDA": 57.5}], "agreement": {"margin": 4.9, "all methods": {"on_each_member's_sign": {"agree": 4, "disagree": 0}, "on_each_pair's_order": {"agree": 6, "disagree": 0}}, "PBEsol against r²SCAN+rVV10": {"on_each_member's_sign": {"agree": 4, "disagree": 0}, "on_each_pair's_order": {"agree": 6, "disagree": 0}, "mean_difference": 19.8, "mean_absolute_difference_as_percent_of_the_mean_size": 16.8, "mean_absolute_difference_in_changes_between_members_as_percent_of_their_mean_size": 16.1}, "LDA against r²SCAN+rVV10": {"on_each_member's_sign": {"agree": 4, "disagree": 0}, "on_each_pair's_order": {"agree": 6, "disagree": 0}, "mean_difference": -15.4, "mean_absolute_difference_as_percent_of_the_mean_size": 13.0, "mean_absolute_difference_in_changes_between_members_as_percent_of_their_mean_size": 18.7}}}, {"quantity": "the gap, in eV", "methods_and_checks": ["DFT in VASP at 0 K, in small ordered cells, from structures that the learned potential PET-MAD proposed. Each functional has its own relaxations, but for the hybrids and any G₀W₀, which are on the r²SCAN+rVV10 structures. Of the checks against measurements that bear on such cells, HSE06 passed 1 and missed none, as the members' records say."], "members": [{"member": "0%", "note": "Its own record lists a doubt.", "r²SCAN+rVV10": 2.21, "PBEsol": 1.87, "LDA": 1.84, "HSE06": 3.4, "dielectric-dependent hybrid": 3.0, "G₀W₀": 3.56}, {"member": "25%", "r²SCAN+rVV10": 2.27, "PBEsol": 1.93, "LDA": 1.88, "HSE06": 3.45, "dielectric-dependent hybrid": 3.09}, {"member": "50%", "r²SCAN+rVV10": 2.34, "PBEsol": 1.99, "LDA": 1.95, "HSE06": 3.52, "dielectric-dependent hybrid": 3.21}, {"member": "100%", "r²SCAN+rVV10": 2.47, "PBEsol": 2.09, "LDA": 2.05, "HSE06": 3.64, "dielectric-dependent hybrid": 3.41}], "agreement": {"margin": 0.02, "all methods": {"on_each_member's_sign": {"agree": 4, "disagree": 0}, "on_each_pair's_order": {"agree": 6, "disagree": 0}}, "PBEsol against r²SCAN+rVV10": {"on_each_member's_sign": {"agree": 4, "disagree": 0}, "on_each_pair's_order": {"agree": 6, "disagree": 0}, "mean_difference": -0.353, "mean_absolute_difference_as_percent_of_the_mean_size": 15.2, "mean_absolute_difference_in_changes_between_members_as_percent_of_their_mean_size": 15.3}, "LDA against r²SCAN+rVV10": {"on_each_member's_sign": {"agree": 4, "disagree": 0}, "on_each_pair's_order": {"agree": 6, "disagree": 0}, "mean_difference": -0.393, "mean_absolute_difference_as_percent_of_the_mean_size": 16.9, "mean_absolute_difference_in_changes_between_members_as_percent_of_their_mean_size": 17.6}, "HSE06 against r²SCAN+rVV10": {"on_each_member's_sign": {"agree": 4, "disagree": 0}, "on_each_pair's_order": {"agree": 6, "disagree": 0}, "mean_difference": 1.18, "mean_absolute_difference_as_percent_of_the_mean_size": 50.8, "mean_absolute_difference_in_changes_between_members_as_percent_of_their_mean_size": 7.1}, "dielectric-dependent hybrid against r²SCAN+rVV10": {"on_each_member's_sign": {"agree": 4, "disagree": 0}, "on_each_pair's_order": {"agree": 6, "disagree": 0}, "mean_difference": 0.855, "mean_absolute_difference_as_percent_of_the_mean_size": 36.8, "mean_absolute_difference_in_changes_between_members_as_percent_of_their_mean_size": 58.8}}}]}